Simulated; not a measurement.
{"series": "Reduction of M(V) with 1 × chloride, at a net charge of 0, to M(IV), with a proton for each electron", "what_changes": "the element M", "about": "These values are gathered from the members' own records, and the series may have further members that aren't given here. A pair of members is compared in the methods that have both. The methods disagree on it if two put it in opposite orders, each by more than any stated margin, and it's otherwise too close to tell if one is within that margin. Signs are counted likewise. A percentage is null where the mean size is within the margin. Agreement between methods doesn't show that they're right.", "quantities": [{"quantity": "standard potential against the hydrogen electrode, in V, with 12 outer waters", "methods_and_checks": ["Single points in def2-TZVPD and SMD water, with any CCSD(T) in a local approximation (DLPNO) and near its basis limit, on B3LYP-D4's structures and vibrations of the lowest forms that a learned potential proposed, at 25 °C. Any CCSD(T) has ωB97M-V's outer waters. All methods share their arrangements, which scatter by about 6 kJ/mol a solute, so small differences between members may be chance. Against 76 potentials that were measured, or follow from measured constants, ωB97M-V's values with 12 outer waters were 0.20 V off on average (34% of their mean size), with a mean error of +0.12. The other methods' average misses were: PBE0-D3(BJ) 0.19, r²SCAN-D4 0.31, CCSD(T) 0.08 (on 12). Between like-charged cases that differ only in the ion or the ligand, the 104 changes were off by 35% of their measured mean size, and 96% of the 83 of 0.2 V or more had the right sign. Within one oxidation state, the 46 changes were off by 14% of their measured mean size, and 100% of the 35 of 0.2 V or more had the right sign. The check of ωB97M-V, whose marks were 0.3 V, 50% and 85%, was passed."], "members": [{"member": "V", "note": "[VO₂Cl(H₂O)₃] + H⁺ + e⁻ ⇌ [VOCl(OH)(H₂O)₂] + H₂O.", "ωB97M-V": 1.32, "PBE0-D3(BJ)": 1.32, "r²SCAN-D4": 0.68}, {"member": "Mo", "note": "[MoOCl(OH)₂(H₂O)₂] + H⁺ + e⁻ ⇌ [MoCl(OH)₃(H₂O)₂].", "ωB97M-V": -0.05, "PBE0-D3(BJ)": -0.12, "r²SCAN-D4": -0.41}, {"member": "W", "note": "[WOCl(OH)₂(H₂O)₂] + H⁺ + e⁻ ⇌ [WCl(OH)₃(H₂O)₂].", "ωB97M-V": -0.55, "PBE0-D3(BJ)": -0.6, "r²SCAN-D4": -0.81}], "agreement": {"margin": 0.05, "all methods": {"on_each_member's_sign": {"agree": 2, "disagree": 0, "too_close_to_tell": 1}, "on_each_pair's_order": {"agree": 3, "disagree": 0}}, "PBE0-D3(BJ) against ωB97M-V": {"on_each_member's_sign": {"agree": 2, "disagree": 0, "too_close_to_tell": 1}, "on_each_pair's_order": {"agree": 3, "disagree": 0}, "mean_difference": -0.04, "mean_absolute_difference_as_percent_of_the_mean_size": 6.2, "mean_absolute_difference_in_changes_between_members_as_percent_of_their_mean_size": 3.7}, "r²SCAN-D4 against ωB97M-V": {"on_each_member's_sign": {"agree": 2, "disagree": 0, "too_close_to_tell": 1}, "on_each_pair's_order": {"agree": 3, "disagree": 0}, "mean_difference": -0.42, "mean_absolute_difference_as_percent_of_the_mean_size": 65.6, "mean_absolute_difference_in_changes_between_members_as_percent_of_their_mean_size": 20.3}}}, {"quantity": "standard potential against the hydrogen electrode, in V, with no outer waters", "methods_and_checks": ["Single points in def2-TZVPD and SMD water, with any CCSD(T) in a local approximation (DLPNO) and near its basis limit, on B3LYP-D4's structures and vibrations of the lowest forms that a learned potential proposed, at 25 °C. Each species' form was chosen by ωB97M-V, allowing for outer waters, and so needn't be its lowest without them, or in another method. Against 76 potentials that were measured, or follow from measured constants, ωB97M-V's values with no outer waters were 0.47 V off on average (83% of their mean size), with a mean error of +0.43. The other methods' average misses were: PBE0-D3(BJ) 0.36, r²SCAN-D4 0.27, LC-ωPBE-D3(BJ) 0.44, CCSD(T) 0.29 (on 12). Between like-charged cases that differ only in the ion or the ligand, the 104 changes were off by 29% of their measured mean size, and 99% of the 83 of 0.2 V or more had the right sign. Within one oxidation state, the 46 changes were off by 18% of their measured mean size, and 100% of the 35 of 0.2 V or more had the right sign. The check of ωB97M-V, whose marks were 0.3 V, 50% and 85%, was missed."], "members": [{"member": "V", "note": "[VO₂Cl(H₂O)₃] + H⁺ + e⁻ ⇌ [VOCl(OH)(H₂O)₂] + H₂O.", "ωB97M-V": 1.18, "PBE0-D3(BJ)": 1.09, "r²SCAN-D4": 0.5, "LC-ωPBE-D3(BJ)": 1.21}, {"member": "Mo", "note": "[MoOCl(OH)₂(H₂O)₂] + H⁺ + e⁻ ⇌ [MoCl(OH)₃(H₂O)₂].", "ωB97M-V": -0.08, "PBE0-D3(BJ)": -0.17, "r²SCAN-D4": -0.44, "LC-ωPBE-D3(BJ)": -0.03}, {"member": "W", "note": "[WOCl(OH)₂(H₂O)₂] + H⁺ + e⁻ ⇌ [WCl(OH)₃(H₂O)₂].", "ωB97M-V": -0.57, "PBE0-D3(BJ)": -0.64, "r²SCAN-D4": -0.86, "LC-ωPBE-D3(BJ)": -0.51}], "agreement": {"margin": 0.05, "all methods": {"on_each_member's_sign": {"agree": 2, "disagree": 0, "too_close_to_tell": 1}, "on_each_pair's_order": {"agree": 3, "disagree": 0}}, "PBE0-D3(BJ) against ωB97M-V": {"on_each_member's_sign": {"agree": 3, "disagree": 0}, "on_each_pair's_order": {"agree": 3, "disagree": 0}, "mean_difference": -0.0833, "mean_absolute_difference_as_percent_of_the_mean_size": 13.7, "mean_absolute_difference_in_changes_between_members_as_percent_of_their_mean_size": 1.1}, "r²SCAN-D4 against ωB97M-V": {"on_each_member's_sign": {"agree": 3, "disagree": 0}, "on_each_pair's_order": {"agree": 3, "disagree": 0}, "mean_difference": -0.443, "mean_absolute_difference_as_percent_of_the_mean_size": 72.7, "mean_absolute_difference_in_changes_between_members_as_percent_of_their_mean_size": 22.3}, "LC-ωPBE-D3(BJ) against ωB97M-V": {"on_each_member's_sign": {"agree": 2, "disagree": 0, "too_close_to_tell": 1}, "on_each_pair's_order": {"agree": 3, "disagree": 0}, "mean_difference": 0.0467, "mean_absolute_difference_as_percent_of_the_mean_size": 7.7, "mean_absolute_difference_in_changes_between_members_as_percent_of_their_mean_size": 1.7}}}]}